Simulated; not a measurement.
{"formula": "BaSi(PO4)2", "space_group": "C2/m", "property": "orbital make-up of the electronic states", "method": {"name": "r²SCAN, with Löwdin's projections of the states", "program": "our DFT code", "known_error": "In our tests on 61 crystals, our DFT code and VASP agreed within 0.05 eV on a centre and 1 point on a share nine times in ten, but another choice of orbitals often changes a share by 10 to 60% of itself, and typically moves a centre by 0.1 eV, or by 0.3 for an early metal's d and 0.7 for a metal's p."}, "notes": ["Our DFT code projects the states on free atoms' orbitals, made orthogonal by Löwdin's method, and our own script averages over energy, so counts and shares are approximate.", "A shell's centre is the mean energy of the middle 80% of its filled states, over all its element's atoms, and its marks are the means around their 10% and 90% points. Its count includes its share of the bonds, so a formally empty shell has one too.", "What a shell has below the lowest energy that is counted, as in the 2s bands of N, O and F, is left out, so its count can be short.", "Energies are from the valence-band top, and states are counted down to −12 eV, or −17 for Ba 5p. A shell may have gaps between its marks, so its centre is a mean and needn't be a level. Weight in a distant band can pull a mark far out, and the centre too.", "The shares of the highest filled and the lowest empty state are means over any states that are degenerate with them. Those within 0.3 eV can differ, since a flatter band nearby can outweigh that state.", "The empty d shell of Ba is projected on for the shares, and not for the counts.", "The d shell of Ba is wide enough to take in part of the neighbours' states, so its weight in the filled states can be too high.", "These states are calculated without spin–orbit coupling, which would split Ba 5p.", "The remaining notes are on the crystal's structure and ground state.", "The gap in r²SCAN is typically 20 to 30% too narrow, by our tests."], "caution": "Some of these results are doubtful; see the notes after them.", "values": {"filled_shells": {"Ba 5p": {"electrons_per_atom": 6.0, "centre_eV": -10.21, "lower_mark_eV": -10.4, "upper_mark_eV": -8.9}, "Si 3p": {"electrons_per_atom": 1.0, "centre_eV": -7.27, "lower_mark_eV": -9.2, "upper_mark_eV": -3.8}, "P 3p": {"electrons_per_atom": 1.1, "centre_eV": -5.5, "lower_mark_eV": -8.4, "upper_mark_eV": -2.5}, "O 2p": {"electrons_per_atom": 5.1, "centre_eV": -3.06, "lower_mark_eV": -7.7, "upper_mark_eV": -0.7}}, "shares_within_0.3_eV_of_the_valence_band_top_percent": {"O 2p": 98, "Ba 5d": 1, "the rest": 1}, "shares_within_0.3_eV_of_the_conduction_band_bottom_percent": {"Ba 5d": 12, "O 2p": 3, "P 3p": 1, "the rest": 84}, "shares_of_the_highest_filled_state_percent": {"O 2p": 99, "the rest": 1}, "shares_of_the_lowest_empty_state_percent": {"Ba 5d": 9, "O 2p": 2, "the rest": 89}}, "structure": {"cell": {"a": 7.902, "b": 4.974, "c": 7.659, "beta": 94.73}, "sites": [["Ba", "2a", 0, 0, 0], ["Si", "2c", 0, 0, 0.5], ["P", "4i", 0.3658, 0, 0.6909], ["O", "4i", 0.2171, 0, 0.5524], ["O", "4i", 0.3203, 0, 0.8793], ["O", "8j", 0.0233, 0.2478, 0.3348]], "relaxed_in": "r²SCAN", "starting_structure": "a calculated one from the Open Quantum Materials Database"}, "ground_state": {"method": "r²SCAN", "program": "our DFT code", "energy_above_hull_meV_per_atom": 0, "magnetic_order": "none"}, "notes_on_the_results": {"notes": ["The highest energy at which Ba 5p holds most of the states is −10.02 eV, with no empty range between that and the next filled states.", "The rest of the states lies in shells that aren't named, such as most elements' outer s, or in no orbital, as between the atoms. At the conduction-band bottom it is so large that the named shells are a poor description. Most metals' empty p shells aren't projected on, so their neighbours' counts and shares take in part of that weight."]}, "run_times": {"this_property": ["Our DFT code, r²SCAN single point with density of states, 2 runs (12 atoms, 144 k-points, 1,352-point k-mesh for the density of states): 10 to 16 s each on 16 vCPUs.", "Of these, the runs added for the analysis of the shells used 4.3 vCPU-minutes.", "Of these, the runs added for the analysis of the band edges used 2.7 vCPU-minutes."]}}